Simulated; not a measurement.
{"series": "desorption of a radical, as the face changes (reaction: Cl* → Cl(g); crystal: GaAs; cover of the other sites: none; other atom's group: nothing)", "what_changes": "the face", "about": "These values are gathered from the members' own records, and the series may have further members that aren't given here. A pair of members is compared in the methods that have both. The methods disagree on it if two put it in opposite orders, each by more than any stated margin, and it's otherwise too close to tell if one is within that margin. Signs are counted likewise. A percentage is null where the mean size is within the margin. Agreement between methods doesn't show that they're right.", "quantities": [{"quantity": "the desorption energy, in eV", "methods_and_checks": ["Plane-wave PAW DFT on slabs in the DFT code, with no zero-point terms. A learned potential proposed the structures, r²SCAN+rVV10 converged them, and any other method is a single point on those. Too few measurements were found to check this sort of step. Against the measured barrier to methyl's desorption from GaAs(001), whose face and coverage needn't be ours, r²SCAN+rVV10 was 0.37 eV too low (19% of its size). On the same structures the error was 0.26 eV (13%) in HSE06-D3(BJ), 0.36 eV (18%) in rev-vdW-DF2, 0.74 eV (38%) in RPBE. RPBE has no dispersion term, so can put a state that dispersion binds, as it does a large adsorbed molecule, far too high. The methods' agreement is therefore also counted without it."], "members": [{"member": "(001)-c(4×4)α, at a surface Ga atom", "note": "The program warned of one of its states in HSE06-D3(BJ).", "r²SCAN+rVV10": 3.22, "HSE06-D3(BJ)": 3.0, "rev-vdW-DF2": 3.19, "RPBE": 2.92}, {"member": "(001)-c(4×4)β, at a surface As atom", "note": "Its own record lists a doubt.", "r²SCAN+rVV10": 1.94, "HSE06-D3(BJ)": 1.92, "rev-vdW-DF2": 1.98, "RPBE": 1.56}, {"member": "(001)-β2(2×4), at a surface As atom", "r²SCAN+rVV10": 1.89, "HSE06-D3(BJ)": 1.88, "rev-vdW-DF2": 1.93, "RPBE": 1.59}, {"member": "(110), at a surface Ga atom", "note": "The program warned of one of its states in HSE06-D3(BJ).", "r²SCAN+rVV10": 2.68, "HSE06-D3(BJ)": 2.44, "rev-vdW-DF2": 2.72, "RPBE": 2.29}, {"member": "(111)A-2×2, at a surface Ga atom", "r²SCAN+rVV10": 3.02, "HSE06-D3(BJ)": 2.8, "rev-vdW-DF2": 3.05, "RPBE": 2.78}, {"member": "(111)B-2×2, at a surface As adatom", "r²SCAN+rVV10": 1.55, "HSE06-D3(BJ)": 1.47, "rev-vdW-DF2": 1.64, "RPBE": 1.38}], "agreement": {"margin": 0.03, "all methods but RPBE": {"on_each_member's_sign": {"agree": 6, "disagree": 0}, "on_each_pair's_order": {"agree": 15, "disagree": 0}}, "all methods": {"on_each_member's_sign": {"agree": 6, "disagree": 0}, "on_each_pair's_order": {"agree": 14, "disagree": 0, "too_close_to_tell": 1}}, "HSE06-D3(BJ) against r²SCAN+rVV10": {"on_each_member's_sign": {"agree": 6, "disagree": 0}, "on_each_pair's_order": {"agree": 15, "disagree": 0}, "mean_difference": -0.132, "mean_absolute_difference_as_percent_of_the_mean_size": 5.5, "mean_absolute_difference_in_changes_between_members_as_percent_of_their_mean_size": 15.1}, "rev-vdW-DF2 against r²SCAN+rVV10": {"on_each_member's_sign": {"agree": 6, "disagree": 0}, "on_each_pair's_order": {"agree": 15, "disagree": 0}, "mean_difference": 0.035, "mean_absolute_difference_as_percent_of_the_mean_size": 1.9, "mean_absolute_difference_in_changes_between_members_as_percent_of_their_mean_size": 5.0}, "RPBE against r²SCAN+rVV10": {"on_each_member's_sign": {"agree": 6, "disagree": 0}, "on_each_pair's_order": {"agree": 14, "disagree": 0, "too_close_to_tell": 1}, "mean_difference": -0.297, "mean_absolute_difference_as_percent_of_the_mean_size": 12.4, "mean_absolute_difference_in_changes_between_members_as_percent_of_their_mean_size": 12.2}}}]}